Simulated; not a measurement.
{"material": "amorphous Hf₅₀Si₅₀ oxynitride with 50% N", "nominal_atomic_percent": {"Hf": 19.23, "N": 30.77, "O": 30.77, "Si": 19.23}, "how_its_cells_were_made": "The learned potential PET-MAD-S 1.6 cooled 6 melts of about 104 atoms (starting temperature 4100 to 4500 K) at 91 to 99 K/ps, with its pressure corrected to DFT's, to 45% of their starting temperature, and then to 300 K in a few ps. VASP, in r²SCAN+rVV10 without spin, then relaxed each glass's atoms and volume at 0 K. Springs kept the hot anions from pairing. So fast a quench leaves more disorder than a real glass has, and the composition may really crystallise or unmix.", "cell": "Number 2 of 6. One cell's values scatter about the glass's.", "atoms_in_the_cell": {"Hf": 20, "N": 32, "O": 32, "Si": 20}, "structure": {"method": "A learned potential's quench, last relaxed in r²SCAN+rVV10 by our DFT code.", "cubic_cell_side_angstrom": 10.793, "positions_angstrom": {"Hf": [[6.9, 9.88, 9.2], [9.95, 9.05, 7.34], [10.1, 0.89, 2.1], [3.01, 7.5, 5.74], [6.94, 5.86, 0.42], [1.28, 4.0, 5.32], [1.18, 6.88, 10.48], [0.75, 1.8, 7.56], [4.59, 4.35, 3.24], [3.79, 10.73, 0.53], [9.38, 1.08, 5.45], [9.44, 5.27, 8.26], [4.61, 7.2, 8.74], [7.14, 6.86, 6.55], [9.12, 2.28, 9.85], [3.53, 7.32, 1.92], [6.48, 3.56, 6.02], [8.43, 8.38, 3.53], [4.05, 10.44, 6.59], [3.97, 2.18, 8.28]], "N": [[0.39, 10.29, 0.73], [5.66, 9.85, 0.06], [7.23, 3.58, 10.03], [7.51, 4.9, 7.48], [3.34, 9.41, 2.09], [9.09, 9.78, 2.19], [2.15, 3.43, 7.28], [4.84, 1.94, 10.37], [0.05, 8.11, 3.09], [0.72, 8.99, 8.88], [5.72, 5.76, 9.66], [4.94, 6.57, 6.7], [9.04, 9.29, 9.47], [3.0, 1.69, 1.43], [7.68, 1.89, 6.41], [1.76, 6.32, 1.52], [8.69, 6.13, 9.98], [3.26, 8.75, 7.51], [2.99, 7.84, 10.1], [0.03, 2.46, 5.78], [10.33, 7.72, 0.51], [5.17, 3.81, 7.76], [5.99, 0.0, 5.15], [2.71, 3.22, 9.75], [4.19, 9.04, 4.79], [0.63, 7.85, 5.9], [8.67, 1.31, 3.56], [6.02, 2.63, 3.91], [3.6, 0.79, 3.93], [0.4, 5.54, 4.12], [5.6, 0.2, 7.87], [6.46, 9.07, 2.82]], "O": [[6.42, 8.12, 8.26], [8.99, 6.93, 5.07], [8.16, 6.55, 2.58], [3.27, 5.56, 8.29], [4.7, 1.91, 6.11], [4.02, 4.16, 1.31], [10.48, 0.82, 9.29], [0.86, 5.34, 9.2], [2.63, 0.84, 7.32], [2.62, 3.31, 3.74], [10.69, 0.08, 6.83], [6.92, 2.05, 1.49], [8.03, 10.16, 7.09], [1.71, 9.89, 4.49], [10.63, 5.27, 6.56], [7.0, 5.29, 4.82], [10.09, 3.3, 8.48], [2.35, 7.4, 3.77], [6.92, 8.34, 5.16], [5.4, 7.29, 1.06], [7.54, 8.01, 0.43], [8.38, 3.82, 3.14], [4.61, 4.28, 5.36], [2.88, 10.53, 9.62], [2.66, 5.55, 5.89], [9.78, 2.36, 0.83], [6.37, 4.87, 2.2], [7.48, 1.02, 9.94], [9.0, 7.23, 7.52], [4.41, 6.23, 3.35], [9.72, 9.65, 4.92], [0.93, 1.3, 3.17]], "Si": [[10.46, 8.99, 1.61], [2.46, 1.82, 3.03], [4.08, 5.04, 6.75], [3.58, 2.9, 0.39], [7.51, 2.39, 3.0], [0.4, 8.94, 4.59], [5.84, 9.26, 4.36], [8.96, 7.77, 10.36], [5.08, 1.39, 4.6], [6.84, 0.44, 6.66], [3.16, 9.91, 3.68], [6.22, 8.74, 1.19], [2.43, 9.08, 8.98], [6.48, 2.16, 10.72], [1.05, 6.65, 3.03], [2.14, 4.4, 8.69], [10.62, 10.07, 9.93], [10.49, 6.42, 5.42], [6.4, 4.49, 8.78], [7.58, 5.21, 3.29]]}}, "density": {"method": "The volume that VASP's r²SCAN+rVV10 gave after the learned potential's quench.", "known_error": "It was 4% from the measured density (root mean square) in 45 oxide glasses and dense films.", "g_per_cm3": 6.73}, "thermal_conductivity": {"method": "Calculated by the harmonic theory of Allen and Feldman, in r²SCAN+rVV10 without spin, by our plane-wave PAW DFT code. That relaxed the cell's atoms again at its volume, to 0.003 eV/Å, and found its force constants by perturbation theory, at 500 eV and Γ. They were interpolated to 4×4×4 wavevectors, with the long-ranged forces of the Born charges. A mode's diffusivity sums its couplings to the others by the heat flux, and we gave that sum's delta function a Gaussian's standard deviation of 1.4 meV, which is four spacings of the lower half of the modes. The modes have Bose–Einstein statistics, and the structure is frozen at every temperature. Anharmonicity, the long free paths of sound waves, any electrons' heat and a film's interfaces are left out.", "known_error": "It usually reads low, and it failed its check on films. For about 55 bulk oxide glasses at room temperature, it gave a median 0.8 of the measured value, and 0.65 to 1.1 for eight in ten. About a quarter of those were measured as diffusivities, which we multiplied by our own heat capacities. For 19 oxide and nitride films the median was 0.8 too, but that range was 0.5 to 1.6, and it predicted the changes between one laboratory's films no better than assuming none. In–Zn and In–Ga–Zn oxides read 0.45 to 0.75, and no oxide of Hf or Zr could be checked. Other temperatures are nearly unchecked, and the cold values can be much lower still, as Si₃N₄'s was at 100 K.", "at_300_k_w_per_m_k": 0.676, "along_x_y_and_z_at_300_k_w_per_m_k": [0.672, 0.642, 0.714], "by_temperature_w_per_m_k": {"100 K": 0.308, "150 K": 0.434, "200 K": 0.535, "250 K": 0.614, "300 K": 0.676, "400 K": 0.762, "500 K": 0.815, "600 K": 0.848}}, "dielectric_response": {"method": "Perturbation theory in r²SCAN+rVV10 by our DFT code, on a shifted 2×2×2 mesh, with the ions' part from the harmonic modes at Γ. One soft mode can dominate that part in a cell.", "known_error": "These weren't themselves checked against measurements. In 356 oxide cells both constants were a median 2% above those of a method in VASP, whose static constant erred by about 25% against measured oxides. That one was 1.6 to 1.8 times too high for five of nine films with much La or Zr, and only 0.4 to 0.6 of the four highest measured constants, those of Nb₂O₅, SrTa₂O₆, LaLuO₃ and a bismuth borate.", "electronic_dielectric_constant": 4.54, "static_dielectric_constant": 14.1, "mean_born_charges_e": {"Hf": 4.76, "N": -2.7, "O": -2.36, "Si": 3.34}}, "run_times": ["r²SCAN+rVV10 relaxation, perturbation theory with a field and Allen–Feldman sums in our DFT code (104 atoms): 693 s on 16 vCPUs (AMD EPYC)."]}